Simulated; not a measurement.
{"formula": "FeTaNbO6", "space_group": "P4_2nm", "property": "dielectric response", "method": {"name": "r²SCAN+U (U = 2.5 eV on Fe) finite displacements for the vibrations and the Born charges, by forces and Berry phases, and HSE06 perturbation theory for the electronic permittivity, at 0 K, in its magnetic order and averaged over that order's domains", "program": "dft", "known_error": "In our tests of this method on magnetic insulators in which HSE06 gave a value, most of them with a U, the electronic permittivity was typically 5% from the measured one (12 crystals, whose mean errors reached 10%), and the static one typically 7% (15, many measured at room temperature, whose mean errors reached 21%)."}, "notes": ["The indices and the reflectance, at normal incidence, hold well below the gap and above the vibrations, and the polarisability is by Clausius and Mossotti's relation. A single permittivity is a mean over directions, and the single index and the reflectance follow from the mean electronic permittivity. The principal indices are listed lowest first, and the birefringence is their spread.", "Tensors have x along a and y in the plane of a and b, and a Born tensor is that of the atom at its site's listed position, with a row for each direction of the field. An element's sites are numbered in the structure's order.", "The listed frequencies are harmonic, at Γ and transverse, with each degenerate set given once, and a negative one is imaginary. Stability away from Γ wasn't calculated.", "The values leave out spin–orbit coupling.", "The remaining notes are on the crystal's structure and ground state.", "In our tests on oxides, the gap in r²SCAN with a U missed measured ones by 0.5 eV on average, and was about as often too wide as too narrow.", "r²SCAN+U can choose the wrong magnetic order, or give one to a crystal that really has none."], "caution": "Some of these results are doubtful; see the notes after them.", "structure": {"cell": {"a": 4.773, "c": 9.19}, "sites": [["Fe", "2a", 0, 0, 0], ["Ta", "2a", 0, 0, 0.3318], ["Nb", "2a", 0, 0, 0.6706], ["O", "4c", 0.1887, 0.1887, 0.5], ["O", "4c", 0.2065, 0.2065, 0.1801], ["O", "4c", 0.2071, 0.2071, 0.821]], "relaxed_in": "r²SCAN+U (U = 2.5 eV on Fe)", "starting_structure": "a calculated one from the Alexandria database"}, "values": {"static_permittivity": null, "electronic_permittivity": 5.25, "ionic_permittivity": null, "refractive_index": 2.29, "principal_refractive_indices": [2.252, 2.252, 2.369], "birefringence": 0.118, "reflectance_below_the_gap": 0.154, "electronic_polarisability_Å3_per_formula_unit": 14.6, "static_permittivity_tensor": null, "electronic_permittivity_tensor": [[5.07, 0, 0], [0, 5.07, 0], [0, 0, 5.61]], "born_charges_e": [{"site": "Fe", "mean": 2.36, "tensor": [[2.57, -0.62, 0], [-0.62, 2.57, 0], [0, 0, 1.94]]}, {"site": "Ta", "mean": 7.65, "tensor": [[7.42, -0.88, 0], [-0.88, 7.42, 0], [0, 0, 8.11]]}, {"site": "Nb", "mean": 7.66, "tensor": [[7.38, -0.91, 0], [-0.91, 7.38, 0], [0, 0, 8.2]]}, {"site": "O1", "mean": -2.8, "tensor": [[-2.12, -0.86, 0.04], [-0.86, -2.12, 0.04], [0.04, 0.04, -4.15]]}, {"site": "O2", "mean": -3.04, "tensor": [[-3.32, -1.96, 0.88], [-1.96, -3.32, 0.88], [0.58, 0.58, -2.49]]}, {"site": "O3", "mean": -2.99, "tensor": [[-3.25, -1.91, -0.94], [-1.91, -3.25, -0.94], [-0.64, -0.64, -2.49]]}], "infrared_active_frequencies_cm-1": [-40, 128, 163, 191, 201, 219, 240, 257, 265, 286, 298, 401, 422, 429, 448, 486, 521, 547, 556, 605, 654, 849], "permittivity_that_each_adds": null, "other_optical_frequencies_cm-1": [121, 125, 175, 219, 220, 251, 305, 399, 405, 424, 506, 590, 661, 672, 875], "highest_polar_longitudinal_frequency_cm-1": 858}, "ground_state": {"method": "r²SCAN+U", "program": "dft", "energy_above_hull_meV_per_atom": 12, "magnetic_order": "antiferromagnetic"}, "notes_on_the_results": {"notes": ["Perturbation theory here doesn't take r²SCAN with spin, so the electronic permittivity is HSE06's, on the same structure. The field's k-mesh was a little too coarse. So HSE06's response is corrected by half of the change that PBEsol+U shows from that mesh to a converged one, since HSE06's electronic permittivity changed by about that share in our tests. Uncorrected, the mean electronic permittivity is 5.19.", "The static permittivity is too unsure to count as a result. A vibration at Γ is imaginary, at 40i cm⁻¹, so in r²SCAN+U the crystal would distort, unless zero-point motion or heat holds it. The ions' response holds only at a minimum. Moving the atoms along the vibration at 40i cm⁻¹ would lower the space group to Cm or Pc, or further, depending on how its components are combined. From the electrons and the real vibrations alone, the static permittivity would be 44.6 in the plane of a and b and 37.7 along c, with a mean of 42.3.", "The lowest optical vibration's kinetic energy is 62% Ta and 36% Nb, and the highest one's 98% O.", "A comparison in PBEsol, with a U of 3.5 eV on Fe, on the crystal relaxed again, gave no result. One of its runs stopped before its end. That relaxation, and any run in PBEsol with phonons or Berry phases, count in this record's times, but not in its values."]}, "run_times": {"this_property": ["r²SCAN+U finite-difference Γ-point phonons with their ground state (36 atoms, 32 k-points, spin-polarised): 74 min on 16 vCPUs (Intel Xeon).", "r²SCAN+U single point with Berry-phase polarisation, 55 runs (36 atoms, 72 k-points, spin-polarised): 41 s to 3.2 min each on 16 vCPUs, summing to 1.7 h.", "HSE06 single point (36 atoms, 12 k-points, spin-polarised): 21 min on 16 vCPUs (Intel Xeon).", "HSE06 DFPT permittivity and Born charges with their ground state (36 atoms, 12 k-points, spin-polarised): 1.7 h on 32 vCPUs (Intel Xeon).", "PBEsol+U single point, 2 runs (36 atoms, 24 k-points, spin-polarised): 28 to 29 s each on 4 vCPUs (AMD EPYC).", "PBEsol+U single point, 2 runs (36 atoms, 90 k-points, spin-polarised): 36 to 58 s each on 16 vCPUs.", "PBEsol+U search for the lowest filling of the orbitals (36 atoms, 12 k-points, spin-polarised, light settings): 2.6 min on 4 vCPUs (AMD EPYC).", "PBEsol+U single point with band energies, 5 runs (36 atoms, 90 k-points, spin-polarised): from 21 s (bands at 10 k-points) to 3.1 min (bands at 75 k-points) on 16 vCPUs, summing to 7.0 min.", "PBEsol+U DFPT permittivity and Born charges with their ground state (36 atoms, 12 k-points, spin-polarised): 5.2 min on 16 vCPUs (Intel Xeon).", "PBEsol+U DFPT permittivity and Born charges with their ground state (36 atoms, 32 k-points, 160-point k-mesh for the field's response in a reduced basis, spin-polarised): 18 min on 32 vCPUs (Intel Xeon).", "PBEsol+U relaxation (36 atoms, 24 k-points, spin-polarised, 6 steps): 24 s on 16 vCPUs (AMD EPYC).", "PBEsol+U DFPT Γ-point phonons, permittivity and Born charges with their ground state, unfinished (36 atoms, 32 k-points, spin-polarised): 6.3 h on 16 vCPUs (Intel Xeon).", "Together these used 221 vCPU-hours."]}}